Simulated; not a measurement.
{"formula": "Mg13Au2", "space_group": "P-1", "property": "relaxed structure and formation energy", "method": {"name": "r²SCAN", "program": "dft", "known_error": "On alloys and other crystals with few anions or none in our tests, it missed measured formation enthalpies by 0.05 eV per atom and volumes by 1.5% on average. Its competing phases and elements may have used any of our builds. Put on one zero, their energies agreed within 0.13 meV per atom in nine of ten, but about one magnetic run in fifty ended in another state."}, "notes": ["DFT took every step of the relaxation. No distortion of lower symmetry was looked for, except any that an order of spins or orbitals brings, so the crystal may be unstable against one.", "The values with spin–orbit coupling rest on a further run, with no atom moved. All the others leave it out.", "The hull is built from a list of measured and predicted phases of these elements, in the same method. Most of those were relaxed by a learned potential and then loosely by DFT, which in a few left the potential's cell as it was.", "In our tests the cohesive energies of 22 transition metals missed by 0.4 eV per atom on average, and a compound carries its elements' errors in proportion.", "The states at the Fermi level are averaged over about 0.1 eV.", "A label such as Mg1 counts that element's sites, in the structure's order.", "The formation energy is relative to hcp Mg and fcc Au."], "caution": "Some of these results are doubtful; see the notes after them.", "structure": {"cell": {"a": 6.078, "b": 7.356, "c": 8.106, "alpha": 67.55, "beta": 89.6, "gamma": 78.04}, "sites": [["Mg", "1a", 0, 0, 0], ["Mg", "2i", 0.0412, 0.5779, 0.6472], ["Mg", "2i", 0.1857, 1.0007, 0.6521], ["Mg", "2i", 0.2887, 0.0969, 0.2551], ["Mg", "2i", 0.2303, 0.5763, 1.012], ["Mg", "2i", 0.4292, 0.2236, 0.8676], ["Mg", "2i", 0.4757, 0.3423, 0.4272], ["Au", "2i", 0.1907, 0.7205, 0.3117]], "relaxed_in": "r²SCAN", "before_relaxation": {"source": "a calculated one from the Alexandria database", "space_group": "P-1", "cell": {"a": 6.097, "b": 7.371, "c": 8.035, "alpha": 66.85, "beta": 87.82, "gamma": 81.79}, "sites": [["Mg", "1a", 0, 0, 0], ["Mg", "2i", 0.0463, 0.5071, 0.6877], ["Mg", "2i", 0.2114, 0.9857, 0.6079], ["Mg", "2i", 0.2577, 0.1789, 0.1936], ["Mg", "2i", 0.2683, 0.6206, 0.9734], ["Mg", "2i", 0.4426, 0.1838, 0.8334], ["Mg", "2i", 0.4545, 0.3867, 0.3925], ["Au", "2i", 0.1819, 0.7756, 0.3616]]}}, "values": {"formation_energy_eV_per_atom": -0.178, "energy_above_hull_meV_per_atom": 54, "cohesive_energy_eV_per_atom": 2.12, "band_gap_eV": 0.0, "states_at_fermi_level_per_eV_per_atom": 0.35, "unenhanced_sommerfeld_coefficient_mJ_per_K2_per_mol_of_atoms": 0.83, "density_g_per_cm3": 3.61, "volume_Å3_per_atom": 21.78, "magnetic_order": "none", "formation_energy_with_spin_orbit_eV_per_atom": -0.187, "band_gap_with_spin_orbit_eV": 0.0, "states_at_fermi_level_with_spin_orbit_per_eV_per_atom": 0.35, "dimensions_of_bonding": 3, "is_polar": false, "nearest_neighbours_Å": {"Mg–Au": 2.65}, "neighbours": {"Mg1": "2 Au at 2.65 Å (180° apart) and 10 Mg at 3.03 to 3.50 Å", "Mg2": "2 Au at 2.74 and 2.76 Å (111° apart) and 9 Mg at 3.08 to 3.42 Å", "Mg3, Mg4, Mg5 and Mg6": "1 Au at 2.74 to 2.99 Å and 11 Mg at 3.03 to 3.66 Å", "Mg7": "2 Au at 2.77 and 2.78 Å and 10 Mg at 3.04 to 3.36 Å", "Au": "9 Mg at 2.65 to 2.99 Å"}, "lowest_mixture_of_other_formulas": [{"formula": "Mg3Au", "space_group": "P6_3cm", "share_of_atoms": 0.533, "formation_energy_eV_per_atom": -0.434, "structure_is_from": "the Materials Project"}, {"formula": "Mg", "share_of_atoms": 0.467}], "energy_above_that_mixture_meV_per_atom": 54}, "notes_on_the_results": {"notes": ["The crystal's relaxation moved far from the starting structure.", "Started from a learned potential's guess instead, DFT relaxes the crystal into another form, which isn't clearly lower.", "No moments survive from a start with parallel spins."]}, "run_times": {"relaxation_and_ground_state": ["The learned potential PET-MAD, first guess at the structure, which DFT may not use (15 atoms): 17 s on 4 vCPUs (AMD EPYC).", "r²SCAN single point, 8 runs (15 atoms): from 6 s (96 k-points, light settings) to 32 s (280 k-points) on 16 vCPUs, summing to 2.4 min.", "r²SCAN relaxation, 5 runs (15 atoms): from 21 s (48 k-points, 8 steps) to 55 s (280 k-points, 6 steps) on 16 vCPUs (Intel Xeon), summing to 3.5 min.", "r²SCAN single point with band energies (15 atoms, 144 k-points, bands at 403 k-points): 36 s on 16 vCPUs (Intel Xeon).", "r²SCAN single point with density of states (15 atoms, 60 k-points, 480-point k-mesh for the density of states): 22 s on 16 vCPUs (Intel Xeon).", "r²SCAN+SOC single point with density of states (15 atoms, 60 k-points, 480-point k-mesh for the density of states): 88 s on 16 vCPUs (Intel Xeon).", "Together these used 2.2 vCPU-hours."]}}